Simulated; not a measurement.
{"material": "amorphous Ge₄₉Te₃₂Se₁₉", "family": "infrared chalcogenide glasses", "design": {"base": "Ge", "second": "Te", "second_percent": 32, "third": "Se", "third_percent": 19, "fourth": null, "fourth_percent": 0}, "nominal_atomic_percent": {"Ge": 49.0, "Se": 19.0, "Te": 32.0}, "method": "One cell of this glass, which learned potentials quenched from the melt and DFT then relaxed. One cell's values scatter about the glass's. The melts were cooled under a load, which was chosen to bring six trial glasses near their measured densities. So fast a quench leaves more disorder than a real glass has, and the composition may really crystallise or unmix. VASP then calculated the cells in r²SCAN+rVV10 at one k-point, without spin. A cell counts as relaxed if no force is over 0.15 eV/Å. A learned potential proposes how the ions follow a strain or a field, and directions in which it slides are pinned. That can leave one cell's modulus a fifth too high. The moduli are Voigt's averages, an upper bound. Neighbours are counted within 0.4 Å of the sum of their covalent radii but not across four-membered rings, and their means are over the atoms. The mean bond length averages each kind of bond's median. The formation energy is from the elements' crystals and molecules, whose runs had their own cutoff and k-meshes, with no correction. The electrons' responses are plain r²SCAN's. The spectrum is of independent electrons on a finer mesh, with the empty bands raised by HSE06's shift. Tauc's line is fitted where α is 100,000 to 400,000 per cm. The index is at 1550 nm, from that spectrum alone. The index leaves out the defects' absorption, below the Tauc gap or under 0.25 eV in r²SCAN. A nearly gapless cell's index can be a fifth from the others'.", "check_against_measurements": {"summary": "Against measurements on chalcogenide films and glasses, this method's mean error, and its root-mean-square error in a change, were: density 3% low and 4% (32 cases, and 1 with no value); Young's modulus 14% low and 20% (32 cases); index 7% high and 11% (18 cases); dielectric constant κ 4% high and 24% (8 cases, and 2 with no value); Tauc gap 22% low and 29% (27 cases). Over amorphous materials of all sorts, they were 1% high and 2% for 50 bond lengths, and 1% high and 13% for 53 coordination numbers. Between like materials the Tauc gap did no better than predicting no change. There were too few cases to judge dielectric constant κ. No formation energy or thermal conductivity was compared.", "properties": {"density": {"bar": "met", "least_change_taken_as_resolved": "10%"}, "Young's modulus": {"bar": "missed, with an error in a change of 20%, against a bar of 13% and 44% for predicting no change", "least_change_taken_as_resolved": "22%"}, "refractive index": {"bar": "missed, with an error in a change of 11%, against a bar of 3.5% and 22% for predicting no change", "least_change_taken_as_resolved": "13%"}, "mean bond length": {"bar": "missed, with an error in a change of 2.7% among films, against a bar of 2% and 22% for predicting no change", "least_change_taken_as_resolved": "4%"}, "mean coordination number": {"bar": "missed, with an error in a change of 13% (15% among films), against a bar of 10% and 69% for predicting no change", "least_change_taken_as_resolved": "17%"}}, "failed": {"Tauc gap, between like materials": "an error in a change of 29%, against a bar of 9% and 24% for predicting no change"}}, "atoms_in_the_cell": {"Ge": 49, "Se": 19, "Te": 32}, "density_g_per_cm3": 5.272, "youngs_modulus_gpa": 28.463, "mean_coordination": 3.08, "mean_bond_length_angstrom": 2.641, "formation_energy_ev_per_atom": 0.004, "bulk_modulus_gpa": 21.86, "shear_modulus_gpa": 11.092, "failures": [], "structure_from_the_learned_potential": {"cubic_cell_side_angstrom": 14.263, "positions_angstrom": {"Ge": [[9.562, 11.739, 5.592], [9.32, 3.977, 4.684], [13.026, 10.541, 1.079], [2.881, 0.936, 11.137], [13.341, 7.257, 4.501], [6.363, 6.372, 4.64], [6.064, 14.21, 0.484], [8.424, 10.847, 13.216], [13.144, 12.068, 13.304], [12.796, 12.202, 7.539], [2.469, 7.55, 11.234], [4.902, 11.346, 12.189], [10.587, 5.094, 6.989], [12.477, 6.846, 6.875], [0.571, 3.32, 0.472], [3.435, 5.037, 13.542], [7.686, 3.893, 14.004], [5.88, 4.13, 5.502], [0.752, 9.202, 1.883], [1.489, 11.872, 10.149], [3.712, 3.15, 4.867], [0.025, 4.518, 3.737], [10.362, 13.329, 8.709], [5.687, 2.047, 8.556], [6.232, 7.641, 12.464], [12.187, 5.388, 10.559], [11.142, 1.503, 11.495], [9.149, 8.532, 0.026], [4.767, 4.667, 11.411], [0.391, 12.374, 3.933], [9.605, 8.088, 9.599], [6.981, 0.802, 6.184], [11.837, 10.654, 5.234], [13.189, 9.19, 9.639], [11.354, 2.802, 7.854], [4.798, 8.809, 6.028], [6.549, 12.539, 5.622], [3.283, 2.194, 2.478], [12.327, 11.441, 10.941], [7.501, 6.267, 2.51], [11.401, 8.632, 1.241], [11.71, 1.201, 5.95], [9.76, 13.209, 14.21], [0.634, 7.042, 0.365], [4.631, 12.737, 8.92], [1.759, 7.028, 6.343], [1.864, 12.93, 1.752], [2.755, 10.476, 13.322], [9.499, 2.227, 0.458]], "Se": [[7.515, 8.501, 1.801], [5.661, 6.596, 10.334], [7.852, 11.422, 3.944], [9.971, 11.962, 10.763], [8.931, 0.746, 12.729], [6.81, 9.904, 11.408], [3.607, 7.694, 7.75], [9.926, 5.549, 9.311], [3.711, 10.627, 9.982], [6.659, 4.144, 7.705], [9.789, 14.181, 5.28], [11.321, 8.832, 7.781], [2.37, 13.876, 8.957], [2.798, 10.528, 1.564], [3.849, 7.968, 13.343], [1.655, 5.187, 1.895], [7.095, 2.428, 4.21], [9.582, 5.157, 2.51], [12.544, 6.577, 0.853]], "Te": [[5.351, 13.924, 11.466], [0.573, 9.233, 12.305], [1.394, 13.005, 13.163], [4.161, 1.067, 6.409], [5.74, 4.756, 1.252], [7.301, 8.109, 6.316], [7.989, 11.676, 7.737], [11.366, 8.201, 11.671], [1.016, 5.392, 12.264], [4.126, 7.473, 3.869], [0.673, 1.75, 2.827], [4.188, 11.354, 5.908], [11.21, 4.031, 12.742], [12.264, 0.115, 14.185], [1.605, 4.207, 6.034], [14.012, 14.127, 6.042], [12.168, 12.256, 2.953], [0.657, 9.567, 4.55], [10.92, 8.415, 3.915], [11.535, 2.698, 3.846], [0.703, 10.636, 7.853], [8.396, 0.238, 1.981], [3.012, 2.322, 13.926], [9.024, 6.036, 13.009], [6.688, 2.981, 11.776], [4.254, 13.945, 2.667], [0.174, 6.654, 8.627], [13.324, 3.003, 9.482], [6.251, 11.51, 0.519], [3.395, 3.271, 9.633], [13.109, 13.79, 9.887], [9.422, 1.668, 9.251]]}}, "structure_relaxed_by_dft": {"cubic_cell_side_angstrom": 14.227, "positions_angstrom": {"Ge": [[9.55, 11.49, 5.765], [9.123, 3.934, 4.632], [13.114, 10.66, 1.201], [2.839, 1.03, 11.157], [13.285, 7.308, 4.546], [6.379, 6.322, 4.494], [6.711, 0.155, 0.208], [8.54, 10.542, 13.058], [13.146, 12.102, 13.334], [12.818, 12.241, 7.316], [2.726, 7.497, 11.154], [5.001, 11.302, 12.204], [10.498, 5.31, 6.967], [12.393, 6.957, 6.874], [0.58, 3.555, 0.239], [3.517, 5.206, 13.673], [7.703, 3.603, 14.007], [5.757, 4.027, 5.143], [0.853, 9.202, 1.864], [1.522, 11.811, 10.226], [3.483, 3.153, 4.65], [13.879, 4.874, 3.549], [9.673, 13.695, 8.879], [5.399, 1.995, 8.345], [6.316, 7.386, 12.324], [12.406, 5.566, 10.742], [11.28, 1.851, 11.275], [9.413, 8.347, 14.07], [4.714, 4.559, 11.447], [0.47, 13.128, 4.004], [9.659, 8.175, 9.746], [6.645, 0.705, 6.101], [11.989, 10.588, 5.239], [13.189, 9.252, 9.622], [11.382, 3.103, 7.834], [4.724, 8.734, 5.99], [6.47, 12.379, 5.539], [2.966, 1.843, 2.549], [12.16, 11.318, 11.039], [7.531, 6.266, 2.352], [11.489, 8.673, 1.279], [11.702, 1.365, 6.101], [10.067, 13.008, 0.127], [0.766, 7.065, 0.341], [4.563, 12.892, 8.898], [1.732, 6.959, 6.23], [1.942, 12.728, 1.786], [2.816, 10.625, 13.306], [9.703, 1.971, 0.336]], "Se": [[7.542, 8.444, 1.47], [5.601, 6.436, 10.201], [7.999, 11.415, 3.93], [9.745, 11.312, 11.032], [8.801, 0.303, 12.82], [6.797, 9.687, 11.399], [3.495, 7.698, 7.726], [10.157, 5.679, 9.374], [3.772, 10.682, 9.895], [6.315, 4.091, 7.418], [9.8, 14.066, 6.323], [11.281, 8.992, 7.866], [2.229, 13.966, 9.089], [3.028, 10.401, 1.513], [4.062, 7.873, 13.281], [1.61, 5.163, 1.954], [6.913, 2.173, 4.036], [9.572, 5.069, 2.425], [12.62, 6.59, 0.909]], "Te": [[5.343, 13.854, 11.478], [0.837, 9.217, 12.296], [1.496, 13.0, 13.177], [3.85, 1.044, 6.215], [5.767, 4.635, 1.251], [7.236, 8.053, 6.259], [7.668, 11.371, 7.713], [11.51, 8.1, 11.76], [1.057, 5.228, 12.185], [4.041, 7.352, 3.852], [0.422, 1.345, 2.71], [4.077, 11.244, 5.699], [11.277, 4.157, 12.859], [12.365, 0.294, 14.102], [1.321, 4.112, 5.78], [14.054, 0.255, 6.37], [12.198, 12.355, 3.102], [0.65, 9.506, 4.468], [10.88, 8.352, 3.873], [11.366, 2.588, 3.87], [0.689, 10.736, 7.857], [8.795, 0.139, 2.128], [3.07, 2.381, 14.176], [8.831, 5.838, 12.839], [6.661, 2.849, 11.716], [4.268, 13.816, 2.524], [0.136, 6.59, 8.552], [13.28, 3.052, 9.662], [6.35, 11.668, 0.408], [3.255, 3.338, 9.598], [12.446, 13.626, 9.642], [9.33, 2.203, 9.243]]}}, "run_times": ["melt and quench on a learned NEP in LAMMPS, and an anneal on PET-MAD-S 1.6, 6 runs (100 atoms): 1,117 to 1,456 s each on 4 vCPUs (AMD EPYC).", "r²SCAN+rVV10 relaxation in VASP, 6 runs (100 atoms): 702 to 1,091 s each on 16 vCPUs (AMD EPYC, Intel Xeon).", "r²SCAN response to a field in VASP, with no result, 3 runs: 96 to 152 s each on 16 vCPUs (AMD EPYC).", "r²SCAN+rVV10 elastic constants in VASP, 6 runs (100 atoms): 657 to 1,297 s each on 16 vCPUs (AMD EPYC, Intel Xeon).", "HSE06 levels in VASP, 4 runs (100 atoms): 190 to 298 s each on 16 vCPUs (AMD EPYC, Intel Xeon).", "r²SCAN optical spectrum in VASP, 4 runs (100 atoms): 353 to 760 s each on 16 vCPUs (AMD EPYC, Intel Xeon).", "r²SCAN response to a field in VASP (100 atoms): 2,771 s on 16 vCPUs (AMD EPYC).", "r²SCAN+rVV10 force constants in VASP (100 atoms): 625 s on 16 vCPUs (AMD EPYC)."]}